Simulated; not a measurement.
{"formula": "Zr3Mn6P5", "space_group": "Pmmn", "property": "Bader charges", "method": {"name": "r²SCAN, with Bader's analysis of the density", "program": "our DFT code", "known_error": "In our tests on over 100 crystals, our DFT code's and VASP's mean charges of an element differed by 0.01 e in the median, and by about 0.3 e at most, in perchlorates, where our DFT code's match a calculation with all the electrons."}, "notes": ["Sites are numbered by element in the order of the structure's list, and are given only where an element's atoms differ by 0.05 e or more.", "A Bader charge is not an oxidation state: in a salt it's usually smaller, and in an alloy it also counts how the atoms share the space.", "Our own script averages the atoms' charges, and gives any maximum of the density on a bond between two like atoms of a non-metal or metalloid to those atoms.", "Electrons between the atoms, as in an electride, count as an atom's unless the density has a maximum there.", "The remaining notes are on the crystal's structure and ground state.", "r²SCAN can give a metal moments that are too large, or that the real one lacks, and can choose the wrong order."], "structure": {"origin_choice": 2, "cell": {"a": 3.536, "b": 11.636, "c": 9.606}, "sites": [["Zr", "2a", 0.25, 0.25, 0.2266], ["Zr", "4e", 0.25, 0.5956, 0.2571], ["Mn", "2b", 0.25, 0.75, 0.0168], ["Mn", "2b", 0.25, 0.75, 0.5277], ["Mn", "4e", 0.25, 0.0812, 0.4921], ["Mn", "4e", 0.25, 0.56, 0.9085], ["P", "2a", 0.25, 0.25, 0.6333], ["P", "4e", 0.25, 0.1303, 0.9523], ["P", "4e", 0.25, 0.5787, 0.6677]], "relaxed_in": "r²SCAN", "starting_structure": "a calculated one from the Alexandria database"}, "values": {"mean_charges_e": {"Zr": 1.6, "Mn": 0.35, "P": -1.38}, "charges_of_unlike_sites_e": {"Mn1": 0.15, "Mn2": 0.37, "Mn3": 0.36, "Mn4": 0.41, "P1": -1.46, "P2": -1.25, "P3": -1.47}, "mean_basin_volumes_Å3": {"Zr": 13.6, "Mn": 11.4, "P": 17.6}}, "ground_state": {"method": "r²SCAN", "program": "our DFT code", "energy_above_hull_meV_per_atom": 97, "magnetic_order": "ferrimagnetic"}, "run_times": {"this_property": ["Our DFT code, r²SCAN single point with Bader charges (28 atoms, 240 k-points, spin-polarised): 1.7 min on 16 vCPUs (AMD EPYC)."]}}